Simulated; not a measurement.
{"material": "Cmcm ZrSi(010) on Fm-3m ZrB₁₂(100)", "family": "joints between two conductors", "design": {"substrate": "ZrB12", "film": "ZrSi", "fit": 1}, "method": "One abrupt interface between two stoichiometric slabs in vacuum, at 0 K, with the film strained to the substrate. Indices are on the axes of each space group's standard setting. Each crystal was relaxed beforehand in r²SCAN+rVV10 in VASP. The learned potential PET-MAD ranked its faces and endings, and with D3 chose the arrangement, and but for magnetic metals and some other magnets set the film's thinning and inner displacements and each slab's far face, which DFT holds as they are. r²SCAN+rVV10 in our DFT code (PAW, 480 eV, dipole correction) relaxed up to 6 Å on each side of the interface, and the same atoms of each slab alone, for up to three pairs of endings. The values are those of the pair with the highest work of separation less the cost of its two cuts, which is the potential's less what the bare slabs gain in DFT.", "check_against_measurements": {"summary": "The works were compared with published values for 30 pairs. The 6 pairs of solid elements, whose values rest on estimated surface energies, were 0.27 J/m² off (root mean square), but the 24 of a metal on a carbide, nitride or boride, mostly measured as liquid drops and then raised by 28% (the median by which the solid metals' calculated surface energies exceed their liquids' measured surface tensions), were 1.3 J/m² too high on average, and their differences hardly beat predicting none (1.15 against 1.26 J/m²). The work functions of 41 faces, nearly all of elements, were 0.31 eV off, and 0.11 eV too low on average. Works between other compounds, and the distance, are unchecked. About a fifth of the library was added after this comparison: most of its magnets, ordered alloys and semimetals, every crystal of over 24 atoms, and those with Pr, Nd or a noble gas.", "properties": {"work of separation": {"bar": "missed, with an error in a change of 1.18 J/m², against a bar of 0.45 and 1.44 for predicting no change", "least_change_taken_as_resolved": "1.45 J/m²"}, "contact potential": {"bar": "missed, with an error in a change of 0.41 eV, against a bar of 0.30 and 0.82 for predicting no change", "least_change_taken_as_resolved": "0.45 eV"}}}, "warnings": ["Nothing tests whether the two crystals would react, or whether this interface could be grown. Other faces, endings or oxygen contents can give very different values."], "substrate": {"formula": "ZrB12", "space_group": "Fm-3m", "lattice_lengths_A": [7.388, 7.388, 7.388], "face": "(100)", "cells_in_the_ending": 1, "outer_planes_before_relaxing": "B₄, B₄ at 1.2 Å, ZrB₄ at 2.4 Å", "bare_work_function_eV": 4.87}, "film": {"formula": "ZrSi", "space_group": "Cmcm", "lattice_lengths_A": [3.763, 9.933, 3.751], "face": "(010)", "cells_in_the_ending": 1, "outer_planes_before_relaxing": "Si, Zr at 0.7 Å, Zr at 2.7 Å", "note": "The lattice lengths are the unstrained crystal's, and the bare levels the strained film's.", "bare_work_function_eV": 4.56}, "fit": "2 cells of ZrSi(010) on 1 of ZrB₁₂(100), with [10-1] along [011], in 27.3 Å² and 63 atoms; the film is strained by −1.5% and −1.8% in the plane and +0.7% along its normal", "values": {"work_of_separation_J_per_m2": 3.39, "shortest_distance_across_A": 2.15, "contact_potential_eV": -0.31}, "standard_errors": {"work_of_separation_J_per_m2": 0.21, "contact_potential_eV": 0.31, "shortest_distance_across_A": 0.02}, "definitions": {"work_of_separation_J_per_m2": "The energy to part the interface into two relaxed slabs, with the film still strained.", "shortest_distance_across_A": "The shortest distance between an atom of the substrate and one of the film.", "contact_potential_eV": "The film's work function less the substrate's, on the bare faces that join.", "standard_errors": "Rough allowances for tied endings, a field in a slab, charge in r²SCAN's bands or a semimetal's gap on the k-mesh. They aren't statistical, and leave out the method's own error."}, "search": ["the learned potential PET-MAD, with D3's dispersion, relaxed 32 placings of 2 pairs of endings, and has a work of separation of 3.49 J/m² for this one", "ZrB₁₂ ends, before relaxing and in one cell of its face, in B₄, B₄ at 1.2 Å, ZrB₄ at 2.4 Å", "ZrSi ends, before relaxing and in one cell of its face, in Si, Zr at 0.7 Å, Zr at 2.7 Å"], "other_endings": ["in the same DFT with ZrB₁₂ ending in ZrB₄, B₄ at 1.3 Å, B₄ at 2.4 Å, which ranks 0.41 J/m² behind: contact potential +0.32 eV and work of separation 2.97 J/m² (its joined cell's furthest atom, of Zr, moved 0.29 Å)", "another pair of endings ties with the first, in this ranking or in the potential's alone, so its values could have come first"], "bonding": "shortest distance across 2.15 Å (Si–B, the film's atom first); contacts within 1.17 times their covalent radii and 0.7 Å of both atoms' shortest: Si–B 14.7 per nm² at 2.15–2.25 Å, Zr–B 18.3 per nm² at 2.42–2.65 Å", "structure": {"cell_A": [[5.224, 0.0, 0.0], [0.0, 5.224, 0.0], [0.0, 0.0, 38.4]], "symbols": "Zr B B B B B B B B B B B B Zr B B B B B B B B B B B B Zr B B B B B B B B B B B B Si Zr Zr Si Si Zr Zr Si Si Zr Zr Si Si Zr Zr Si Si Zr Zr Si Si Zr Zr Si", "substrate_atoms": 39, "positions_from_the_learned_potential_A": [[2.65, 2.56, 7.28], [3.68, 0.27, 6.85], [2.03, 0.07, 7.07], [5.17, 3.16, 7.13], [4.97, 1.53, 6.85], [0.92, 0.89, 8.09], [4.32, 4.31, 8.08], [0.99, 4.24, 8.0], [4.39, 0.84, 8.32], [1.73, 1.7, 9.38], [3.52, 3.49, 9.38], [1.74, 3.48, 9.35], [3.52, 1.71, 9.48], [0.01, 0.0, 10.63], [0.86, 2.62, 10.64], [4.4, 2.65, 10.66], [2.58, 0.82, 10.66], [2.6, 4.37, 10.64], [3.5, 3.5, 11.91], [1.73, 1.73, 11.91], [3.5, 1.73, 11.91], [1.73, 3.5, 11.91], [4.33, 4.33, 13.1], [0.89, 0.89, 13.11], [4.34, 0.88, 13.12], [0.88, 4.34, 13.14], [2.61, 2.62, 14.1], [3.46, 5.17, 14.37], [1.77, 0.05, 14.37], [5.16, 3.46, 14.38], [0.04, 1.77, 14.37], [0.68, 0.68, 15.77], [4.57, 4.57, 15.81], [1.03, 4.2, 15.51], [4.19, 1.03, 15.51], [1.47, 1.47, 17.07], [3.74, 3.73, 17.09], [2.03, 3.24, 16.56], [3.24, 2.04, 16.56], [2.49, 2.48, 31.55], [2.49, 5.1, 31.01], [2.5, 2.49, 28.84], [2.49, 5.1, 28.21], [3.8, 1.18, 26.65], [1.19, 1.18, 25.96], [3.8, 1.18, 23.89], [1.19, 1.18, 23.19], [2.49, 2.49, 21.69], [2.5, 5.1, 20.96], [2.48, 2.48, 18.99], [2.49, 5.07, 18.18], [5.1, 5.1, 31.55], [5.11, 2.48, 31.01], [5.11, 5.1, 28.84], [5.11, 2.49, 28.21], [1.19, 3.79, 26.65], [3.8, 3.79, 25.96], [1.19, 3.79, 23.89], [3.8, 3.79, 23.19], [5.11, 5.1, 21.66], [5.11, 2.49, 20.96], [5.1, 5.09, 18.87], [5.07, 2.48, 18.18]], "relaxed_positions_A": [[2.65, 2.56, 7.28], [3.68, 0.27, 6.85], [2.03, 0.07, 7.07], [5.17, 3.16, 7.13], [4.97, 1.53, 6.85], [0.92, 0.89, 8.09], [4.32, 4.31, 8.08], [0.99, 4.24, 8.0], [4.39, 0.84, 8.32], [1.73, 1.7, 9.38], [3.52, 3.49, 9.38], [1.74, 3.48, 9.35], [3.52, 1.71, 9.48], [0.01, 0.0, 10.63], [0.86, 2.62, 10.64], [4.4, 2.65, 10.66], [2.58, 0.82, 10.66], [2.6, 4.37, 10.64], [3.5, 3.5, 11.91], [1.73, 1.73, 11.91], [3.5, 1.73, 11.91], [1.73, 3.5, 11.91], [4.32, 4.32, 13.12], [0.91, 0.91, 13.13], [4.36, 0.87, 13.1], [0.87, 4.36, 13.11], [2.61, 2.62, 14.08], [3.47, 5.18, 14.38], [1.78, 0.03, 14.37], [5.17, 3.47, 14.38], [0.03, 1.78, 14.37], [0.68, 0.68, 15.78], [4.58, 4.58, 15.82], [1.04, 4.2, 15.54], [4.19, 1.04, 15.54], [1.5, 1.5, 17.02], [3.73, 3.73, 17.08], [2.03, 3.24, 16.58], [3.24, 2.04, 16.58], [2.5, 2.5, 31.61], [2.5, 5.11, 31.06], [2.5, 2.5, 28.89], [2.5, 5.11, 28.26], [3.81, 1.2, 26.7], [1.2, 1.2, 26.01], [3.81, 1.2, 23.94], [1.2, 1.2, 23.25], [2.5, 2.5, 21.71], [2.51, 5.12, 20.99], [2.48, 2.48, 19.0], [2.48, 5.08, 18.19], [5.11, 5.11, 31.61], [5.11, 2.5, 31.06], [5.12, 5.11, 28.89], [5.12, 2.5, 28.26], [1.2, 3.81, 26.7], [3.81, 3.81, 26.01], [1.2, 3.81, 23.94], [3.81, 3.81, 23.25], [5.12, 5.11, 21.69], [5.12, 2.5, 20.99], [5.09, 5.08, 18.92], [5.08, 2.48, 18.19]], "largest_force_eV_per_A": 0.027}, "run_times": ["structure search with the learned potential PET-MAD and D3 (63 atoms): 185 s on 16 vCPUs (AMD EPYC).", "r²SCAN+rVV10 relaxation of a slab in our DFT code, 5 runs (24 to 63 atoms): 24 to 114 s each on 16 vCPUs (AMD EPYC, Intel Xeon).", "r²SCAN+rVV10 single point of a slab in our DFT code, 5 runs (24 to 63 atoms): 11 to 64 s each on 16 vCPUs (AMD EPYC, Intel Xeon)."]}